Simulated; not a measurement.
{"reaction": "InBr3(CO) → InBr3 + CO", "what": "Loss of CO from tribromo(carbonyl)indium as a neutral molecule, in the gas", "ligands": {"CO": "carbonyl"}, "about": "Each species is calculated as one uncharged molecule in vacuum, in its lowest form found, whatever its form in a real solid, liquid or vapour. Molecules are chosen to fill series, and some have never been made.", "series": ["Loss of CO from MBr3(CO) as a neutral molecule, in the gas", "Loss of L from InBr3L as a neutral molecule, in the gas", "Loss of CO from In(CO)Z3 as a neutral molecule, in the gas"], "method": {"program": "The DFT code, in Gaussian basis sets, with all electrons and scalar relativity (X2C).", "structures": "Shapes, conformers and spins were searched with the learned potential OrbMol-v2. The lowest few of each spin were then relaxed in PBE0-D3(BJ), which also gave the harmonic vibrations. That used x2c-TZVPPall on C and H, and the energies' basis on other atoms.", "energies": "Single points on those structures, each with a search for lower electronic states, in x2c-TZVPPall (quadruple zeta from K on) with added diffuse functions, and with no counterpoise correction. Open shells are unrestricted, and so is a singlet where that lowers it. Each species has the spin that is lowest in ωB97M-V, which is the main method. ωB97M(2) is a double hybrid.", "CCSD(T)": "On restricted Hartree–Fock orbitals, in x2c-TZVPPall, plus MP2's change on going to x2c-QZVPPall with added diffuse functions. Hf to Hg instead have cc-pwCVTZ-PP and cc-pwCVQZ-PP, with core potentials. The valence is correlated, with any shells just under it, and the rest is frozen. It isn't extrapolated to a complete basis.", "thermal_terms": "An ideal gas at 1 bar, of rigid rotors with PBE0-D3(BJ)'s unscaled harmonic vibrations. The entropy of modes under about 100 cm⁻¹ is damped by Grimme's formula. Only one conformer counts, so entropies and free energies of floppy molecules are rough. All the methods share these terms, and the spin–orbit shift.", "charges_and_bond_orders": "Intrinsic charges and spin populations come from the DFT code's own form of intrinsic atomic orbitals, and bond orders are Wiberg–Mayer indices in similar orbitals.", "spin_orbit_coupling": "Its shift is that of self-consistent two-component PBE0, in a triple-zeta basis with spin–orbit core potentials on heavy atoms. A light degenerate radical has its first-order lowering instead, and a free F, Cl or Br atom has its hydride's shift plus that lowering (an atom's from the DFT code's built-in PBE atom)."}, "check_against_measurements": "On 25 measured binding enthalpies of neutral ligands (mostly CO on transition metals, and amines and ethers on group 13), ωB97M-V is off by a mean of 13 kJ/mol (12%), and misses the marks that were set beforehand. Its changes between like molecules are 52% off, and 23 of the 27 clear ones have the right sign. The other methods' mean errors are PBE0-D3(BJ) 14% (a miss), r²SCAN-D4 17% (a miss), ωB97M(2) 27% (a miss), CCSD(T) 9.9% on 18. CCSD(T)'s leaves out 2 cases with a free Cu atom or opposed spins, withheld by a rule made after this check showed that such values can be far off.", "check_of_the_search": "Of 139 random reactions that were searched again, with 2.5 times the effort and other random starts, 0 of 263 species and 2 of 32 saddles came out over 4 kJ/mol lower. The largest fall in a barrier was 41 kJ/mol (13%). The reaction enthalpies moved by a mean of 0.1 kJ/mol (0.04%). That leaves out 1 whose repeat hadn't ended.", "products_less_reactants": {"enthalpy_at_298_K_kJ_per_mol": {"ωB97M-V": 26.7, "PBE0-D3(BJ)": 28.1, "r²SCAN-D4": 29.6, "ωB97M(2)": 28.8, "CCSD(T)": 26.8}, "agreement": "The 5 values agree on its sign. They span 3 kJ/mol, or 11% of ωB97M-V's.", "its_parts_kJ_per_mol": {"ωB97M-V electronic energy": 31.6, "spin–orbit shift": -0.3, "PBE0-D3(BJ) zero-point energy": -3.8, "heating to 298 K": -0.7}, "PBE0-D3(BJ)_entropy_at_298_K_J_per_mol_K": 123, "ωB97M-V_Gibbs_energy_at_1_bar_kJ_per_mol": {"298 K": -10, "500 K": -37, "700 K": -63}, "D3(BJ)_dispersion's_part_of_PBE0's_value_kJ_per_mol": 7.2}, "the_broken_bond_in_PBE0-D3(BJ)": {"ligand": "CO", "distances_Å": {"In–C": 2.613}, "bond_order": 0.32, "relaxed_force_constant_N_per_m": 19, "ligand's_intrinsic_charge_e": 0.18, "ligand's_Bader_charge_e": 0.05, "electronic_energy_to_part_the_unrelaxed_fragments_kJ_per_mol": 36, "their_relaxation_afterwards_kJ_per_mol": {"the rest": -3, "the ligand": 0}}, "ceilings_on_the_rate": {"method": "A rough ceiling, as no path was searched: the equilibrium constant, times the rate at which the two products would rejoin if every collision of hard spheres 5 Å across did so, and at most kT/h. A barrier to rejoining, a change of spin or the need to line up makes the real rate lower, perhaps by powers of ten. It's the forward rate alone, in the high-pressure limit, so a small molecule at a reactor's pressure can be far slower, and a surface far faster. The rates aren't checked against measurements, and an error of 10 kJ/mol changes one 8-fold at 300 °C. The methods share their entropies, whose error can be tenfold too, and isn't in the spread.", "200 °C": "In every method it's at the cap that kT/h sets, 10^13.0 per s, so the energies don't limit it.", "300 °C": "In every method it's at the cap that kT/h sets, 10^13.1 per s, so the energies don't limit it.", "400 °C": "In every method it's at the cap that kT/h sets, 10^13.1 per s, so the energies don't limit it."}, "species": [{"species": "InBr3(CO)", "name": "tribromo(carbonyl)indium", "formula": "CBr3InO", "spin": "singlet", "starts_relaxed": {"by the learned potential": 32, "by DFT, until clearly higher": 5}, "in_PBE0-D3(BJ)": {"bonds_to_the_centre": [{"ligand": "Br", "count": 3, "distances_Å": {"In–Br": 2.452}, "bond_order": 0.92, "relaxed_force_constant_N_per_m": 180, "ligand's_intrinsic_charge_e": -0.3}, {"ligand": "CO", "count": 1, "distances_Å": {"In–C": 2.613}, "bond_order": 0.32, "relaxed_force_constant_N_per_m": 19, "ligand's_intrinsic_charge_e": 0.18}], "angles_degrees": {"Br–In–Br": [119], "Br–In–C": [94]}, "centre's_charge_e": {"intrinsic": 0.74, "Bader": 1.46}, "dipole_moment_D": 2.3, "highest_filled_level_eV": -8.47, "orbital_gap_eV": 5.98, "zero_point_energy_kJ_per_mol": 23.1, "entropy_at_298_K_J_per_mol_K": 439, "strongest_harmonic_infrared_bands_[cm⁻¹,km/mol]": [[119, 7], [278, 89], [2292, 92]], "atoms_Å": "In 0.000 0.000 0.000; Br 2.448 -0.042 0.131; Br -1.136 -1.302 -1.740; Br -1.244 1.726 1.219; C -0.325 -1.817 1.849; O -0.465 -2.592 2.642"}}, {"species": "InBr3", "name": "indium tribromide", "formula": "Br3In", "spin": "singlet", "starts_relaxed": {"by the learned potential": 16, "by DFT, until clearly higher": 3}, "in_PBE0-D3(BJ)": {"bonds_to_the_centre": [{"ligand": "Br", "count": 3, "distances_Å": {"In–Br": 2.436}, "bond_order": 0.98, "relaxed_force_constant_N_per_m": 194, "ligand's_intrinsic_charge_e": -0.27}], "angles_degrees": {"Br–In–Br": [120]}, "centre's_charge_e": {"intrinsic": 0.81, "Bader": 1.43}, "dipole_moment_D": 0.01, "highest_filled_level_eV": -8.71, "orbital_gap_eV": 5.73, "zero_point_energy_kJ_per_mol": 5.9, "entropy_at_298_K_J_per_mol_K": 365, "strongest_harmonic_infrared_bands_[cm⁻¹,km/mol]": [[285, 93]], "atoms_Å": "In 0.000 0.000 0.000; Br 0.646 -1.495 -1.812; Br -0.033 2.409 -0.359; Br -0.618 -0.919 2.170"}}, {"species": "CO", "name": "carbon monoxide", "formula": "CO", "smiles": "[C-]#[O+]", "spin": "singlet"}], "run_times": ["search over shapes, conformers and spins, with the learned potential OrbMol-v2, 3 runs (2 to 6 atoms): 11 to 28 s each on 4 vCPUs (AMD EPYC, Intel Xeon).", "PBE0-D3(BJ) relaxations and vibrations, in the DFT code (6 atoms): 392 s on 8 vCPUs (AMD EPYC).", "single points in four functionals, with PBE0's charges and bond orders, in the DFT code (6 atoms): 111 s on 8 vCPUs (AMD EPYC).", "PBE0-D3(BJ) relaxations and vibrations, in the DFT code, 2 runs (2 to 4 atoms): 6 to 284 s each on 4 vCPUs (AMD EPYC).", "single points in four functionals, with PBE0's charges and bond orders, in the DFT code, 2 runs (2 to 4 atoms): 9 to 57 s each on 4 vCPUs (AMD EPYC).", "PBE0 single points without and with spin–orbit coupling, in the DFT code, 3 runs (2 to 6 atoms): 3 to 23 s each on 4 vCPUs (AMD EPYC).", "CCSD(T) in a triple-zeta basis, and MP2 in a quadruple-zeta one, in the DFT code, 2 runs (4 to 6 atoms): 29 to 102 s each on 16 vCPUs (AMD EPYC).", "CCSD(T) in a triple-zeta basis, and MP2 in a quadruple-zeta one, in the DFT code (2 atoms): 3 s on 4 vCPUs (AMD EPYC).", "PBE0-D3(BJ) single points of the two unrelaxed fragments, in the DFT code (4 atoms): 22 s on 4 vCPUs (AMD EPYC)."]}